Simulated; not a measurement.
{"formula": "Pu(TeO3)2", "space_group": "P2_1/c", "property": "magnetic ordering temperature, exchange couplings and magnons", "method": {"name": "r²SCAN+U (U = 1 eV on Pu) fit to collinear orders' energies, with a classical Monte Carlo", "program": "The DFT code and UppASD 6.0.2", "known_error": "Our tests had too few crystals with such spins to give its error."}, "notes": ["These values belong to the calculated collinear order, which may well not be the real one, and another order would have others.", "The couplings are from the energies of collinear orders, with the relaxed crystal held. 14 runs were made, in cells of up to 72 atoms. The k-meshes have 9 to 20 points.", "The Curie–Weiss temperature is much rougher than an ordering temperature, and can have the wrong sign where couplings compete.", "With the same couplings, quantum spins S would have mean-field and Curie–Weiss temperatures (S + 1)/S times as large as these classical ones.", "With a U the couplings and magnons may still be too strong. Classical spins order too low, which can hide that in the temperature.", "The remaining notes are on the crystal's structure and ground state.", "r²SCAN+U can choose the wrong magnetic order, or give one to a crystal that really has none."], "caution": "Some of these results are doubtful; see the notes after them.", "values": {"curie_temperature_K": null}, "structure": {"cell": {"a": 7.01, "b": 11.145, "c": 8.51, "beta": 123.99}, "sites": [["Pu", "4e", 0.2456, 0.0913, 0.0007], ["Te", "4e", 0.2246, 0.0784, 0.4585], ["Te", "4e", 0.3002, 0.7228, 0.5723], ["O", "4e", 0.0399, 0.0152, 0.7084], ["O", "4e", 0.0614, 0.2236, 0.4004], ["O", "4e", 0.1208, 0.5915, 0.561], ["O", "4e", 0.3413, 0.1088, 0.309], ["O", "4e", 0.4908, 0.5969, 0.5807], ["O", "4e", 0.4741, 0.7524, 0.3343]], "relaxed_in": "r²SCAN+U (U = 1 eV on Pu)", "starting_structure": "a measured one from the Crystallography Open Database"}, "ground_state": {"method": "r²SCAN+U", "program": "dft", "energy_above_hull_meV_per_atom": 2, "magnetic_order": "ferromagnetic", "kind_of_order_is_decided_in_this_method": false}, "notes_on_the_results": {"notes": ["Because of the f moments of Pu, none of the figures below is given as a value.", "They are fitted to E = −Σ J e·e over pairs of unit vectors, so a positive J favours parallel spins. There are 7 couplings, out to 7.0 Å, which take in those of longer bonds. The fit misses the energies by 0.01 meV per spin, where those energies span 0.97 meV per spin. The spins are Pu 4.0 μB, by the orders' net moments. Spin–orbit coupling is left out, and the functional describes the f moments of Pu badly, so what follows may be far from the truth. One of the orders lies 0.08 meV per spin below the calculated order.", "The chief couplings in meV, each with the first atom's number of such neighbours: Pu–Pu −0.20 (1 at 3.99 Å), +0.63 (1 at 4.11 Å), +0.04 (2 at 5.53 Å), +0.13 (2 at 6.69 Å), +0.10 (2 at 6.69 Å), +0.02 (2 at 6.81 Å), −0.08 (2 at 7.01 Å).", "All of one atom's couplings add up to: Pu +0.87 meV.", "Cooled in UppASD, the model ends in a spiral with a period of about 17 Å, 0.15 meV per spin below this order. That gain is 25.1% of the cooled state's energy. In that state the Pu–Pu pairs at 3.99 Å that are parallel in this order have a mean cosine of −0.57, and the Pu–Pu pairs at 7.01 Å that are parallel in this order have a mean cosine of −0.81.", "In a classical Monte Carlo (UppASD) the cooled state orders at 1.8 K, against 4.5 K in mean field. That state isn't the collinear order that was calculated. The Curie–Weiss temperature is +3.4 K for these classical spins.", "The remaining notes are on the crystal's structure and ground state.", "The ground state's moments on plutonium are the spins alone, without the orbital moments that spin–orbit coupling brings. The real moments on plutonium, and their order, may be quite different, or they may vanish.", "The magnetic order is undecided, since the lowest states are too close to rank with confidence.", "The gap depends on the order: in r²SCAN+U and on the same k-points, another state, with opposed spins and no net moment, has a gap that is 0.15 eV wider.", "The ground state's band edges weren't searched for again with spin–orbit coupling, so its gap with that may be too wide."]}, "run_times": {"this_property": ["r²SCAN+U single point, 14 runs (spin-polarised): from 28 s (36 atoms, 20 k-points) to 3.5 min (72 atoms, 12 k-points) on 16 vCPUs, summing to 25 min.", "UppASD, classical Heisenberg Monte Carlo temperature scan with the model's ground state (4 spins and 24 couplings per cell, supercells of some thousands of spins): 23 s on 16 vCPUs (AMD EPYC).", "Together these used 6.8 vCPU-hours."]}}